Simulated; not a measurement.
{"formula": "KAl3(SO4)2(OH)6", "space_group": "R-3m", "property": "the elastic constants, and the bulk, shear and Young's moduli", "method": {"name": "small strains, starting from the crystal as relaxed in RPBE", "program": "our DFT code", "run_in": "RPBE", "as_run": ["Our DFT code strained the relaxed crystal, in RPBE."], "by_quantity": ["bulk modulus: RPBE, Hill's mean"], "in_general": "The cell is strained slightly along each independent direction, its atoms are relaxed, and the elastic constants are read from the stresses, in the ground state's own method and magnetic order. The moduli are Hill's means for a dense polycrystal at 0 K. They say how a perfect crystal gives at first, and nothing of when it yields or breaks. Our DFT code, VASP or ABINIT gives the forces and stresses, and our own scripts fit the constants to them. Outside our DFT code they also relax the atoms, and they correct VASP's stress for its cutoff."}, "notes": ["Our DFT code strained the relaxed crystal, in RPBE."], "caution": "Some of these results are doubtful; see the notes after them.", "values": {"bulk_modulus_in_GPa": 36, "shear_modulus_in_GPa": 31, "Young's_modulus_in_GPa": 72}, "structure": {"cell": {"a": 7.161, "c": 18.716}, "sites": [["K", "3a", 0, 0, 0], ["Al", "9d", 0.5, 0, 0.5], ["H", "18h", 0.1414, 0.8586, 0.5534], ["S", "6c", 0, 0, 0.2947], ["O", "6c", 0, 0, 0.373], ["O", "18h", 0.1144, 0.8856, 0.7334], ["O", "18h", 0.1258, 0.8742, 0.1412]], "relaxed_in": "RPBE", "starting_structure": "a measured one from the Crystallography Open Database"}, "notes_on_the_results": {"notes": ["Elastic constants in GPa (atoms relaxed under strains of about 1%, x along a and y in the plane of a and b): C₁₁ = 138, C₁₂ = 33.6, C₁₃ = 9.0, C₃₃ = 30.2, C₄₄ = 20.9, C₁₄ = −1.1.", "A polycrystal, by Hill's mean: bulk modulus 35.5 GPa, shear modulus 31.2 GPa, Young's modulus 72.3 GPa, Poisson's ratio 0.16. The crystal is so anisotropic that the mean is only a rough guide, since Reuss's and Voigt's bounds put the bulk modulus between 25.6 and 45.5 GPa and the shear modulus between 26.5 and 35.8 GPa."]}, "run_times": {"this_calculation": ["Our DFT code, RPBE relaxation in a fixed cell for the elastic constants, 4 runs (26 atoms, 4×4×4 k-mesh, 6 steps): 8 to 12 s each on 16 vCPUs, summing to 41 s.", "Our DFT code, RPBE relaxation in a fixed cell for the elastic constants (26 atoms, 4×4×4 k-mesh, 3 steps): 9 s on 4 vCPUs (AMD EPYC).", "Together these used 12 vCPU-minutes."]}}